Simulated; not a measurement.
{"material": "amorphous Si₄₀N₃₅H₂₅ at 2.564 g/cm³", "nominal_atomic_percent": {"H": 25.0, "N": 35.0, "Si": 40.0}, "how_its_cells_were_made": "Learned potentials (NEPs) cooled 6 melts of about 120 atoms (starting temperature 3500 to 4000 K) at 7.7 to 130 K/ps, at the stated density. Of several coolings of each, the amorphous one of lowest energy was annealed by the learned potential PET-MAD. The amorphous ones were 1 from NEP89 and 5 from the NEP fitted to PBEsol. VASP, in r²SCAN+rVV10 without spin, then relaxed each glass's atoms at 0 K. Springs hindered gas molecules from forming while it was hot. The density is an input. So fast a quench leaves far more dangling bonds than a real film has, and the composition may really crystallise or unmix.", "cell": "Number 2 of 6. One cell's values scatter about the glass's.", "atoms_in_the_cell": {"H": 30, "N": 42, "Si": 48}, "structure": {"method": "A learned potential's quench, last relaxed in r²SCAN+rVV10 by our DFT code.", "cubic_cell_side_angstrom": 10.84, "positions_angstrom": {"H": [[8.18, 7.72, 10.48], [0.23, 4.73, 1.15], [0.57, 8.33, 5.98], [9.09, 3.56, 1.4], [6.11, 10.1, 8.79], [9.35, 3.88, 5.38], [9.23, 8.62, 4.5], [4.9, 10.51, 0.67], [4.43, 4.04, 8.99], [0.25, 7.04, 1.91], [8.6, 5.22, 6.57], [2.69, 0.51, 0.97], [3.51, 2.46, 9.25], [0.64, 2.31, 1.16], [2.5, 9.19, 5.7], [8.06, 8.3, 2.44], [6.8, 3.67, 5.52], [8.63, 6.09, 8.85], [1.8, 3.29, 10.33], [8.79, 5.39, 0.39], [4.35, 0.31, 9.85], [4.59, 0.55, 4.19], [6.88, 8.33, 8.28], [3.06, 1.64, 3.03], [0.66, 8.5, 3.74], [6.2, 8.76, 10.37], [4.44, 8.96, 8.57], [2.24, 7.53, 2.65], [6.89, 5.95, 9.98], [9.22, 6.76, 2.42]], "N": [[9.14, 8.35, 6.99], [6.32, 4.75, 7.67], [2.18, 4.63, 7.98], [0.3, 10.45, 7.22], [3.14, 0.43, 7.6], [7.2, 10.69, 3.51], [1.12, 0.44, 9.7], [10.43, 4.26, 9.27], [1.23, 2.34, 7.82], [4.38, 6.53, 7.25], [7.09, 1.22, 5.74], [10.37, 6.29, 4.81], [2.23, 6.27, 0.4], [7.53, 3.44, 9.95], [10.66, 7.12, 10.15], [2.14, 6.4, 5.84], [7.07, 1.54, 1.34], [4.6, 6.45, 9.74], [1.03, 3.94, 5.5], [10.02, 1.5, 5.73], [8.36, 0.09, 7.68], [6.65, 8.98, 5.69], [4.41, 5.32, 1.74], [4.29, 8.02, 1.16], [1.89, 8.92, 0.38], [2.86, 9.87, 3.05], [2.21, 7.48, 8.67], [4.24, 5.06, 4.66], [9.69, 9.69, 9.57], [1.82, 0.63, 5.07], [3.49, 2.64, 5.96], [4.55, 10.78, 5.04], [8.38, 2.8, 7.68], [9.38, 1.73, 10.17], [8.09, 2.53, 3.53], [4.3, 7.84, 4.64], [5.35, 2.31, 3.82], [5.83, 1.77, 8.26], [10.82, 10.82, 1.0], [1.81, 5.44, 3.16], [0.03, 6.31, 7.51], [10.71, 2.96, 3.34]], "Si": [[1.73, 6.24, 7.52], [10.36, 7.35, 6.24], [8.24, 1.01, 2.58], [9.53, 9.79, 1.72], [10.09, 5.97, 8.97], [7.2, 5.7, 6.46], [6.79, 3.22, 8.25], [3.83, 6.45, 5.59], [9.62, 9.77, 7.85], [3.4, 4.82, 3.07], [1.1, 5.51, 4.75], [10.31, 0.32, 10.22], [0.02, 1.52, 2.27], [6.02, 7.99, 4.31], [4.09, 3.3, 4.46], [9.51, 8.34, 10.69], [3.96, 6.43, 0.52], [1.45, 0.63, 8.06], [4.22, 1.27, 8.75], [2.02, 0.61, 3.29], [6.07, 4.73, 2.05], [10.49, 3.02, 5.03], [1.6, 10.59, 0.33], [8.55, 1.43, 6.63], [6.53, 10.59, 5.1], [4.88, 5.32, 8.43], [5.52, 9.17, 0.78], [5.52, 2.41, 1.9], [9.18, 3.12, 9.19], [1.06, 5.85, 1.64], [7.39, 4.98, 0.12], [7.66, 1.66, 10.63], [3.93, 7.58, 8.58], [6.98, 0.44, 8.75], [0.22, 0.12, 5.54], [6.83, 2.51, 4.63], [6.86, 5.87, 4.13], [1.5, 7.51, 10.26], [1.21, 3.61, 9.03], [3.29, 0.92, 5.97], [10.34, 9.4, 3.89], [2.06, 3.4, 6.72], [9.21, 3.68, 2.87], [6.91, 9.25, 2.59], [9.11, 5.92, 3.64], [7.42, 8.03, 6.93], [3.46, 9.32, 4.59], [2.82, 8.59, 1.85]]}}, "density": {"method": "It's an input.", "g_per_cm3": 2.56}, "pressure": {"method": "The static pressure at that density, in r²SCAN+rVV10 by our DFT code.", "known_error": "It was within 1.5 GPa of VASP's in 19 films. It depends on the quench, and isn't a prediction of a deposited film's stress.", "gpa": 2.6}, "thermal_conductivity": {"method": "Calculated by the harmonic theory of Allen and Feldman, in r²SCAN+rVV10 without spin, by our plane-wave PAW DFT code. That relaxed the cell's atoms again at its volume, to 0.003 eV/Å, and found its force constants by perturbation theory, at 500 eV and the k-point (¼, ¼, ¼). They were interpolated to 4×4×4 wavevectors, with the long-ranged forces of the Born charges. A mode's diffusivity sums its couplings to the others by the heat flux, and we gave that sum's delta function a Gaussian's standard deviation of 1.7 meV, which is four spacings of the lower half of the modes. The modes have Bose–Einstein statistics, and the structure is frozen at every temperature. Anharmonicity, the long free paths of sound waves, any electrons' heat and a film's interfaces are left out.", "known_error": "It failed its check, and can read far too low. For 17 films of silicon nitride, silicon and carbon at room temperature, it gave a median 0.7 of the measured value, and 0.4 to 1.0 for eight in ten. It told them apart no better than one constant does. Hydrogenated silicon came out at a third of the measured value, and a bulk diamond-like carbon at under a tenth. Three carbon films read 0.8 to 1.5 at room temperature, and 0.4 to 0.9 at 100 K.", "cautions": ["Some of these results are doubtful; see the notes after them."], "at_300_k_w_per_m_k": 0.933, "along_x_y_and_z_at_300_k_w_per_m_k": [0.838, 0.936, 1.03], "by_temperature_w_per_m_k": {"100 K": 0.403, "150 K": 0.598, "200 K": 0.742, "250 K": 0.851, "300 K": 0.933, "400 K": 1.05, "500 K": 1.12, "600 K": 1.16}, "notes_on_the_results": {"cautions": ["In this cell, halving or doubling the Gaussian changes the value at 100 K by 16%."]}}, "dielectric_response": {"method": "Perturbation theory in r²SCAN+rVV10 by our DFT code, on a shifted 2×2×2 mesh, with the ions' part from the harmonic modes at Γ. One soft mode can dominate that part in a cell.", "known_error": "These weren't checked against measurements, and defect levels in a quenched cell's gap can inflate them. In 16 cells the electronic constant was a median 7% above that of a method in VASP, and the static one 11%.", "electronic_dielectric_constant": 5.03, "static_dielectric_constant": 8.37, "mean_born_charges_e": {"H": -0.44, "N": -2.6, "Si": 2.55}}, "run_times": ["r²SCAN+rVV10 relaxation, perturbation theory with a field and Allen–Feldman sums in our DFT code (120 atoms): 723 s on 16 vCPUs (AMD EPYC)."]}